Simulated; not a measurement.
{"formula": "K4CeAc3S8", "space_group": "R-3m", "property": "effective masses", "method": {"name": "r²SCAN+rVV10 without spin–orbit coupling or phonons, as the bare bands' conductivity masses, averaged over each edge's carriers at 300 K", "program": "The DFT code and BoltzTraP2 26.3.1"}, "notes": ["A carrier's mass is the harmonic mean over directions.", "The distance to the next band is the least at one k-point, among the states within 0.1 eV of the edge.", "A density-of-states mass is that of one band with both spins which would hold as many carriers.", "Spin–orbit coupling on its heavy atoms can change the masses markedly.", "The moments are held in their order, which a real crystal may have lost at 300 K. Another order, even of nearly the same energy, can halve or double a heavy mass.", "Values are capped at 50 mₑ. A heavier mass is only rough, and the interpolation's noise can make it far too light.", "The calculated cell is nearly 4 copies of a smaller one. That folds the bands, so the next band can be the same one, brought from another wavevector.", "The remaining notes are on the crystal's structure and ground state.", "r²SCAN leaves the 4f electron of trivalent Ce at the Fermi level, which can make an insulator a metal. A partly filled 4f shell has several states in r²SCAN, and a calculation can end in one that is up to 0.1 eV per atom above the lowest.", "r²SCAN+rVV10 can choose the wrong magnetic order, or give one to a crystal that really has none."], "caution": "Some of these results are doubtful; see the notes after them.", "structure": {"cell": {"a": 8.728, "c": 21.837}, "sites": [["K", "3a", 0, 0, 0], ["K", "9e", 0.5, 0, 0], ["Ce", "3b", 0, 0, 0.5], ["Ac", "9d", 0.5, 0, 0.5], ["S", "6c", 0, 0, 0.24], ["S", "18h", 0.1622, 0.8378, 0.5716]], "relaxed_in": "r²SCAN+rVV10", "starting_structure": "a calculated one from the Alexandria database"}, "values": {"electron_mass_mₑ": 15, "electron_masses_by_direction_mₑ": {"in the ab plane": 10, "along c": "over 50"}, "electron_density_of_states_mass_mₑ": 11, "effective_density_of_conduction_states_at_300_K_per_cm3": 8.7e+20, "distance_to_the_next_conduction_band_of_its_spin_eV": 0.01, "distance_to_the_conduction_bottom_of_the_other_spin_eV": 0.11, "hole_mass_mₑ": "over 50", "hole_masses_by_direction_mₑ": {"in the ab plane": "over 50", "along c": "over 50"}, "hole_density_of_states_mass_mₑ": 17, "effective_density_of_valence_states_at_300_K_per_cm3": 1.7e+21, "distance_to_the_next_valence_band_of_its_spin_eV": 1.96, "distance_to_the_valence_top_of_the_other_spin_eV": 1.95}, "ground_state": {"method": "r²SCAN+rVV10", "program": "dft", "energy_above_hull_meV_per_atom": 5, "magnetic_order": "ferromagnetic", "kind_of_order_is_decided_in_this_method": false}, "notes_on_the_results": {"notes": ["Electrons: 10.3 mₑ in the ab plane and 100 along c, with a harmonic mean of 14.7. Their density-of-states mass, that of one band with both spins which would hold as many carriers as all their valleys do, is 10.7 mₑ. At the edge's own wavevector, the next band of its spin lies 0.09 eV higher. Among the states within 0.1 eV of the edge, that vertical distance falls to about 0.01 eV. The other spin's edge lies about 0.11 eV higher.", "Holes: 3000 mₑ in the ab plane and 13000 along c, with a harmonic mean of 4000. Their density-of-states mass, that of one band with both spins which would hold as many carriers as all their valleys do, is 16.7 mₑ. At the edge's own wavevector, the next band of its spin lies 1.96 eV lower. Among the states within 0.1 eV of the edge, that vertical distance is no smaller. The other spin's edge lies about 1.95 eV lower.", "The gap of these bands, 1.05 eV, is well under HSE06's, 3.30, so their edges may be other states than the real ones, or have other shapes.", "The conduction band may be cerium's 4f, which r²SCAN misplaces.", "The remaining notes are on the crystal's structure and ground state.", "The magnetic order is undecided, since the lowest states are too close to rank with confidence. The spins lie 8.7 Å or more apart and hardly couple, so they would be paramagnetic at all but the lowest temperatures.", "Beside the open 4f shell of trivalent Ce, the gap in r²SCAN+rVV10 usually opens at the 4f levels, and one of this size was typically a third of HSE06's in our tests."], "on_the_method": {"known_error": "We have no test on magnets or on bands as narrow as its electrons' and holes', whose masses depend strongly on the functional, and whose real carriers often hop as small polarons."}}, "run_times": {"this_property": ["r²SCAN+rVV10 single point with band energies, 5 runs (16 atoms, 108 k-points, spin-polarised): from 35 s (bands at 80 k-points) to 2.5 min (bands at 320 k-points) on 16 vCPUs, summing to 7.0 min.", "BoltzTraP2, band interpolation and Boltzmann transport (16 atoms, 10 bands, 189 irreducible k-points): 5 s on 4 vCPUs (Intel Xeon).", "Together these used 1.9 vCPU-hours."]}}